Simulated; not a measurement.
{"formula": "C6H8MnN8O4", "space_group": "Pnnm", "property": "dielectric response", "method": {"name": "r²SCAN+rVV10 finite displacements for the vibrations and the Born charges, by forces and Berry phases, and HSE06 perturbation theory for the electronic permittivity, at 0 K, in its magnetic order and averaged over that order's domains", "program": "dft", "known_error": "In our tests of this method on magnetic insulators in which HSE06 gave a value, most of them with a U, the electronic permittivity was typically 5% from the measured one (12 crystals, whose mean errors reached 10%), and the static one typically 7% (15, many measured at room temperature, whose mean errors reached 21%), but no tested crystal was molecular or hydrogen-bonded or was made of layers or chains."}, "notes": ["Perturbation theory here doesn't take r²SCAN with spin, so the electronic permittivity is HSE06's, on the same structure.", "Harmonic stretches of bonds to H lie several per cent above the real ones.", "Any group that turns in the real crystal, and would add to the static permittivity, is held here in one orientation.", "The indices and the reflectance, at normal incidence, hold well below the gap and above the vibrations, and the polarisability is by Clausius and Mossotti's relation. A single permittivity is a mean over directions, and the single index and the reflectance follow from the mean electronic permittivity. The principal indices are listed lowest first, and the birefringence is their spread.", "Tensors have x along a and y in the plane of a and b, and a Born tensor is that of the atom at its site's listed position, with a row for each direction of the field. An element's sites are numbered in the structure's order.", "The listed frequencies are harmonic, at Γ and transverse, with each degenerate set given once, and a negative one is imaginary. Stability away from Γ wasn't calculated.", "The remaining notes are on the crystal's structure and ground state.", "Without a U, the gap in r²SCAN+rVV10 of a compound with moments on an open d shell can be several times too narrow.", "r²SCAN+rVV10 can choose the wrong magnetic order, or give one to a crystal that really has none."], "caution": "Some of these results are doubtful; see the notes after them.", "structure": {"cell": {"a": 5.598, "b": 14.326, "c": 7.051}, "sites": [["Mn", "2a", 0, 0, 0], ["C", "4f", 0, 0.5, 0.3899], ["C", "4g", 0.1597, 0.2944, 0], ["C", "4g", 0.1608, 0.7902, 0], ["O", "8h", 0.1976, 0.4898, 0.3086], ["N", "4g", 0.0239, 0.1534, 0], ["N", "4g", 0.0839, 0.7012, 0], ["N", "4g", 0.2287, 0.2069, 0], ["N", "4g", 0.2398, 0.6248, 0], ["H", "4g", 0.2758, 0.3546, 0], ["H", "4g", 0.3484, 0.8082, 0], ["H", "8h", 0.2058, 0.5847, 0.1165]], "relaxed_in": "r²SCAN+rVV10", "starting_structure": "a measured one from the Crystallography Open Database"}, "values": {"static_permittivity": 3.67, "electronic_permittivity": 2.44, "ionic_permittivity": 1.23, "refractive_index": 1.56, "principal_refractive_indices": [1.439, 1.582, 1.654], "birefringence": 0.215, "reflectance_below_the_gap": 0.048, "electronic_polarisability_Å3_per_formula_unit": 21.9, "static_permittivity_tensor": [[3.91, 0, 0], [0, 3.82, 0], [0, 0, 3.27]], "electronic_permittivity_tensor": [[2.74, 0, 0], [0, 2.5, 0], [0, 0, 2.07]], "born_charges_e": [{"site": "Mn", "mean": 2.38, "tensor": [[3.16, -0.27, 0], [0.12, 2.52, 0], [0, 0, 1.46]]}, {"site": "C1", "mean": 1.49, "tensor": [[2.92, -0.35, 0], [-0.04, 0.5, 0], [0, 0, 1.06]]}, {"site": "C2", "mean": 0.18, "tensor": [[0.36, -0.14, 0], [-0.18, 0.09, 0], [0, 0, 0.09]]}, {"site": "C3", "mean": 0.27, "tensor": [[0.04, -0.13, 0], [-0.06, 0.62, 0], [0, 0, 0.14]]}, {"site": "O", "mean": -1.4, "tensor": [[-2.21, 0.13, 0.42], [0.03, -0.87, 0.11], [0.09, 0.1, -1.13]]}, {"site": "N1", "mean": -0.49, "tensor": [[-0.4, 0.21, 0], [0.02, -0.8, 0], [0, 0, -0.27]]}, {"site": "N2", "mean": -0.14, "tensor": [[-0.19, -0.12, 0], [0.02, -0.07, 0], [0, 0, -0.18]]}, {"site": "N3", "mean": -0.48, "tensor": [[-0.61, 0.06, 0], [0.31, -0.46, 0], [0, 0, -0.37]]}, {"site": "N4", "mean": -0.51, "tensor": [[-0.42, -0.01, 0], [-0.23, -0.61, 0], [0, 0, -0.5]]}, {"site": "H1", "mean": 0.22, "tensor": [[0.28, 0.01, 0], [0.02, 0.13, 0], [0, 0, 0.25]]}, {"site": "H2", "mean": 0.26, "tensor": [[0.43, 0.04, 0], [-0.01, 0.15, 0], [0, 0, 0.2]]}, {"site": "H3", "mean": 0.4, "tensor": [[0.2, 0.12, 0.05], [0.08, 0.46, -0.33], [0.11, -0.32, 0.55]]}], "infrared_active_frequencies_cm-1": [29, 57, 60, 76, 92, 101, 122, 129, 145, 166, 172, 191, 201, 229, 246, 287, 289, 289, 365, 390, 392, 429, 430, 479, 493, 638, 695, 695, 700, 788, 865, 909, 977, 977, 1017, 1018, 1030, 1031, 1085, 1088, 1203, 1205, 1229, 1229, 1332, 1333, 1345, 1369, 1396, 1396, 1479, 1481, 1553, 1556, 1627, 1627, 1695, 1699, 3198, 3198, 3242, 3242, 3374, 3380, 3442], "permittivity_that_each_adds": [0.01, 0.0, 0.0, 0.06, 0.0, 0.0, 0.0, 0.02, 0.15, 0.04, 0.15, 0.02, 0.22, 0.05, 0.0, 0.0, 0.2, 0.01, 0.03, 0.0, 0.04, 0.0, 0.0, 0.04, 0.0, 0.01, 0.0, 0.0, 0.0, 0.02, 0.0, 0.0, 0.0, 0.0, 0.0, 0.01, 0.0, 0.0, 0.0, 0.0, 0.0, 0.0, 0.0, 0.0, 0.0, 0.0, 0.01, 0.0, 0.0, 0.0, 0.0, 0.0, 0.0, 0.0, 0.06, 0.0, 0.0, 0.0, 0.0, 0.0, 0.0, 0.0, 0.01, 0.0, 0.01], "other_optical_frequencies_cm-1": [-13, 43, 44, 45, 55, 65, 83, 85, 87, 114, 119, 123, 130, 149, 149, 159, 164, 178, 187, 195, 198, 211, 232, 238, 278, 278, 284, 355, 363, 372, 431, 433, 505, 506, 585, 585, 638, 648, 648, 693, 694, 697, 698, 700, 789, 852, 852, 861, 862, 864, 898, 898, 908, 908, 909, 976, 977, 1029, 1031, 1033, 1035, 1087, 1092, 1203, 1205, 1230, 1231, 1332, 1333, 1345, 1361, 1362, 1369, 1397, 1397, 1451, 1451, 1481, 1482, 1554, 1558, 1633, 1633, 1697, 1698, 3198, 3198, 3242, 3243, 3380, 3386, 3436, 3436, 3442], "highest_polar_longitudinal_frequency_cm-1": 3459}, "ground_state": {"method": "r²SCAN+rVV10", "program": "dft", "energy_above_hull_meV_per_atom": 259, "magnetic_order": "antiferromagnetic"}, "notes_on_the_results": {"notes": ["Of the 1.23 that the ions add to the mean permittivity, 0.22 comes from the vibration at 201 cm⁻¹ (kinetic energy 30% Mn, 30% O, 20% N and 18% C), 0.20 from that at 289 cm⁻¹ (56% Mn, 31% O and 12% C) and 0.15 from that at 145 cm⁻¹ (35% O, 25% C, 23% N and 15% Mn).", "The lowest optical vibration's kinetic energy is 30% O, 26% Mn, 23% N and 16% C, and the highest one's 91% H.", "The lowest frequency is too near zero to tell whether the crystal would distort, since for such a vibration a real one under 40 cm⁻¹ can't be told from an imaginary one.", "By site, the lowest vibration's kinetic energy is 30% O, 26% Mn, 13% N4 and 11% C1.", "The structure's symmetry forbids piezoelectricity.", "For comparison, the crystal was relaxed again and calculated wholly in PBEsol, with a U of 3.9 eV on Mn, without dispersion forces. Its volume there is 6.5% larger. Its gap on the k-mesh is then 2.38 eV. That gives a mean electronic permittivity of 2.48 and a static one of 3.61, with the lowest vibration at 26 cm⁻¹. That relaxation, and any run in PBEsol with phonons or Berry phases, count in this record's times, but not in its values."]}, "run_times": {"this_property": ["r²SCAN+rVV10 finite-difference Γ-point phonons with their ground state (108 atoms, 16 k-points, spin-polarised): 64 min on 16 vCPUs (Intel Xeon).", "r²SCAN+rVV10 single point with Berry-phase polarisation, 99 runs (108 atoms, 24 k-points, spin-polarised): 33 s to 4.3 min each on 16 vCPUs, summing to 2.5 h.", "HSE06 single point (108 atoms, 4 k-points, spin-polarised): 93 s on 16 vCPUs (Intel Xeon).", "HSE06 DFPT permittivity and Born charges with their ground state (108 atoms, 4 k-points, further k-points of its own for the field's response, spin-polarised): 11 min on 32 vCPUs (AMD EPYC).", "PBEsol+U single point (108 atoms, 8 k-points, spin-polarised): 21 s on 16 vCPUs (AMD EPYC).", "PBEsol+U relaxation, 3 runs (108 atoms, spin-polarised): from 29 s (12 k-points, 2 steps) to 1.7 min (8 k-points, 12 steps) on 16 vCPUs (AMD EPYC), summing to 2.8 min.", "PBEsol+U single point with band energies, 2 runs (108 atoms, 36 k-points, spin-polarised): 93 s (bands at 28 k-points) and 3.9 min (bands at 53 k-points) on 16 vCPUs (AMD EPYC).", "PBEsol+U DFPT Γ-point phonons, permittivity and Born charges with their ground state (108 atoms, 12 k-points, further k-points of its own for the field's response, spin-polarised): 22 min on 16 vCPUs (AMD EPYC).", "Together these used 71 vCPU-hours."]}}